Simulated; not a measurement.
{"formula": "SrAgIn4", "space_group": "Cmcm", "property": "plasma frequency and Fermi velocity", "method": {"name": "r²SCAN", "program": "The DFT code and BoltzTraP2 26.3.1", "known_error": "In our tests on 28 metals, its plasma frequencies missed the measured ones by 13% in the median and were mostly too high, most of all in the magnets Fe and FeSn, at 1.7 and 2.6 times the measured."}, "notes": ["BoltzTraP2 interpolated the bands from 5800 irreducible k-points. The sums over the Fermi surface are at 300 K, without spin–orbit coupling. The plasma frequency is Drude's, unscreened. All electrons are taken to have one mean free path λ, which isn't calculated. Correlations that make electrons heavier are left out."], "structure": {"cell": {"a": 4.666, "b": 17.394, "c": 7.658}, "sites": [["Sr", "4c", 0, 0.3764, 0.25], ["Ag", "4c", 0, 0.7272, 0.25], ["In", "4a", 0, 0, 0], ["In", "4c", 0, 0.566, 0.25], ["In", "8f", 0, 0.179, 0.0526]], "relaxed_in": "r²SCAN", "starting_structure": "a calculated one from the Alexandria database"}, "values": {"plasma_frequency_eV": 4.56, "rms_fermi_velocity_1e5_m_per_s": 8.1, "resistivity_times_mean_free_path_1e-16_ohm_m2": 20.7, "lowest_plasma_frequency_eV": 4.07, "highest_plasma_frequency_eV": 5.13, "resistivity_times_mean_free_path_along_best_axis_1e-16_ohm_m2": 17.7, "resistivity_times_mean_free_path_along_worst_axis_1e-16_ohm_m2": 24.3}, "ground_state": {"method": "r²SCAN", "program": "dft", "energy_above_hull_meV_per_atom": 6, "magnetic_order": "none"}, "notes_on_the_results": {"notes": ["The plasma frequency is 5.13 eV along a, 4.42 along b and 4.07 along c, with a root mean square of 4.56. On their own k-mesh, these sums have 0.31 states per eV and atom at the Fermi level.", "The resistivity times λ is 17.7 × 10⁻¹⁶ Ω m² along a, 21.0 along b and 24.3 along c, with a harmonic mean of 20.7."]}, "run_times": {"this_property": ["r²SCAN single point with band energies, 15 runs (12 atoms, 160 k-points): from 12 s (bands at 56 k-points) to 65 s (bands at 1,450 k-points) on 16 vCPUs (AMD EPYC), summing to 9.8 min.", "BoltzTraP2, band interpolation and Boltzmann transport, 5 runs (12 atoms, 7 bands): from 12 s (56 irreducible k-points) to 47 s (2,100 irreducible k-points) on 4 vCPUs (AMD EPYC), summing to 99 s.", "BoltzTraP2, band interpolation and Boltzmann transport (12 atoms, 7 bands, 5,800 irreducible k-points): 1.8 min on 32 vCPUs (AMD EPYC).", "Together these used 3.7 vCPU-hours."]}}